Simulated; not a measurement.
{"formula": "Sr6V9O2S22", "space_group": "P-1", "property": "electric field gradients and quadrupole couplings", "method": {"name": "r²SCAN", "program": "dft", "known_error": "In our tests on 74 crystals, none a known magnet or with a U, 83 quadrupole couplings lay typically 10% from the measured ones, but small ones can be far off, and in four salts with nearly degenerate d orbitals Fe's Mössbauer splittings were mostly 1.6 to 3 times too large."}, "notes": ["The gradients are for atoms at rest. Vzz is the tensor's principal value of largest size. A coupling is the size of eQVzz/h, for the isotope's tabulated quadrupole moment Q (Stone, IAEA, INDC(NDS)-0833, 2021). A site's number counts its element's sites in the structure's order.", "The gradients are those of the magnetic state, whose order, uneven filling of the orbitals or slight distortion can give a site a gradient or an asymmetry that the structure's symmetry forbids. Where it makes a site's atoms differ, the largest is given. An NQR line leaves out the hyperfine field of that order, which would split it.", "The remaining notes are on the crystal's structure and ground state.", "r²SCAN can choose the wrong magnetic order, or give one to a crystal that really has none."], "caution": "Some of these results are doubtful; see the notes after them.", "structure": {"cell": {"a": 8.935, "b": 12.647, "c": 15.491, "alpha": 78.9, "beta": 89.97, "gamma": 69.87}, "sites": [["Sr", "2i", 0.0202, 0.1617, 0.2958], ["Sr", "2i", 0.0981, 0.1687, 0.0125], ["Sr", "2i", 0.1296, 0.1713, 0.6198], ["Sr", "2i", 0.3672, 0.8429, 0.8812], ["Sr", "2i", 0.4095, 0.8309, 0.498], ["Sr", "2i", 0.4645, 0.8312, 0.2032], ["V", "2i", 0.0182, 0.9584, 0.1715], ["V", "2i", 0.0542, 0.5033, 0.6087], ["V", "2i", 0.1022, 0.4994, 0.8085], ["V", "2i", 0.1996, 0.4955, 0.0391], ["V", "2i", 0.2391, 0.4991, 0.2427], ["V", "2i", 0.3258, 0.5009, 0.4766], ["V", "2i", 0.3737, 0.5046, 0.6762], ["V", "2i", 0.4631, 0.4985, 0.9048], ["V", "2i", 0.4792, 0.0347, 0.3273], ["O", "2i", 0.0548, 0.895, 0.8501], ["O", "2i", 0.4488, 0.1112, 0.6493], ["S", "2i", 0.0168, 0.3921, 0.0787], ["S", "2i", 0.046, 0.9093, 0.5132], ["S", "2i", 0.05, 0.6209, 0.1353], ["S", "2i", 0.0981, 0.3747, 0.296], ["S", "2i", 0.122, 0.6055, 0.3548], ["S", "2i", 0.1479, 0.8998, 0.2984], ["S", "2i", 0.1621, 0.3848, 0.5053], ["S", "2i", 0.1722, 0.9029, 0.0699], ["S", "2i", 0.1799, 0.1012, 0.8269], ["S", "2i", 0.1867, 0.6345, 0.5638], ["S", "2i", 0.2387, 0.3714, 0.7193], ["S", "2i", 0.2631, 0.6181, 0.7821], ["S", "2i", 0.3039, 0.3813, 0.932], ["S", "2i", 0.3203, 0.907, 0.6751], ["S", "2i", 0.3256, 0.0933, 0.4281], ["S", "2i", 0.329, 0.6293, 0.9931], ["S", "2i", 0.3472, 0.0931, 0.2004], ["S", "2i", 0.3875, 0.3751, 0.1507], ["S", "2i", 0.4176, 0.6052, 0.2075], ["S", "2i", 0.4468, 0.3927, 0.3654], ["S", "2i", 0.4548, 0.0909, 0.9848], ["S", "2i", 0.4743, 0.6228, 0.4165]], "relaxed_in": "r²SCAN", "starting_structure": "a measured one from the Crystallography Open Database"}, "values": {"sites": {"Sr1": {"Vzz_1e21_V_per_m2": 3.27, "asymmetry": 0.67, "isotope": "87Sr", "quadrupole_coupling_size_MHz": 24.1, "highest_NQR_line_MHz": 3.87}, "Sr2": {"Vzz_1e21_V_per_m2": 2.93, "asymmetry": 0.78, "isotope": "87Sr", "quadrupole_coupling_size_MHz": 21.6, "highest_NQR_line_MHz": 3.42}, "Sr3": {"Vzz_1e21_V_per_m2": 2.88, "asymmetry": 0.34, "isotope": "87Sr", "quadrupole_coupling_size_MHz": 21.2, "highest_NQR_line_MHz": 3.5}, "Sr4": {"Vzz_1e21_V_per_m2": 2.69, "asymmetry": 0.72, "isotope": "87Sr", "quadrupole_coupling_size_MHz": 19.8, "highest_NQR_line_MHz": 3.16}, "Sr5": {"Vzz_1e21_V_per_m2": 2.7, "asymmetry": 0.67, "isotope": "87Sr", "quadrupole_coupling_size_MHz": 19.9, "highest_NQR_line_MHz": 3.19}, "Sr6": {"Vzz_1e21_V_per_m2": 2.56, "asymmetry": 0.47, "isotope": "87Sr", "quadrupole_coupling_size_MHz": 18.9, "highest_NQR_line_MHz": 3.09}, "V1": {"Vzz_1e21_V_per_m2": -0.87, "asymmetry": 0.21, "Vzz_axis": "towards a neighbouring O", "isotope": "51V", "quadrupole_coupling_size_MHz": 1.09, "highest_NQR_line_MHz": 0.233}, "V2": {"Vzz_1e21_V_per_m2": 2.91, "asymmetry": 0.53, "Vzz_axis": "at 61° to its shortest bond (to S)", "isotope": "51V", "quadrupole_coupling_size_MHz": 3.66, "highest_NQR_line_MHz": 0.762}, "V3": {"Vzz_1e21_V_per_m2": 3.47, "asymmetry": 0.74, "Vzz_axis": "at 73° to its shortest bond (to S)", "isotope": "51V", "quadrupole_coupling_size_MHz": 4.36, "highest_NQR_line_MHz": 0.881}, "V4": {"Vzz_1e21_V_per_m2": -3.23, "asymmetry": 0.79, "Vzz_axis": "at 52° to its shortest bond (to S)", "isotope": "51V", "quadrupole_coupling_size_MHz": 4.06, "highest_NQR_line_MHz": 0.811}, "V5": {"Vzz_1e21_V_per_m2": 3.77, "asymmetry": 0.23, "Vzz_axis": "towards a neighbouring S", "isotope": "51V", "quadrupole_coupling_size_MHz": 4.74, "highest_NQR_line_MHz": 1.01}, "V6": {"Vzz_1e21_V_per_m2": 3.03, "asymmetry": 0.8, "Vzz_axis": "at 61° to its shortest bond (to S)", "isotope": "51V", "quadrupole_coupling_size_MHz": 3.82, "highest_NQR_line_MHz": 0.761}, "V7": {"Vzz_1e21_V_per_m2": 3.01, "asymmetry": 0.81, "Vzz_axis": "at 65° to its shortest bond (to S)", "isotope": "51V", "quadrupole_coupling_size_MHz": 3.79, "highest_NQR_line_MHz": 0.755}, "V8": {"Vzz_1e21_V_per_m2": 2.82, "asymmetry": 0.8, "Vzz_axis": "at 61° to its shortest bond (to S)", "isotope": "51V", "quadrupole_coupling_size_MHz": 3.55, "highest_NQR_line_MHz": 0.709}, "V9": {"Vzz_1e21_V_per_m2": -1.24, "asymmetry": 0.23, "Vzz_axis": "towards a neighbouring O", "isotope": "51V", "quadrupole_coupling_size_MHz": 1.55, "highest_NQR_line_MHz": 0.331}, "O1": {"Vzz_1e21_V_per_m2": -0.2, "asymmetry": 0.93, "isotope": "17O", "quadrupole_coupling_size_MHz": 0.125, "highest_NQR_line_MHz": 0.033}, "O2": {"Vzz_1e21_V_per_m2": 0.132, "asymmetry": 0.54, "isotope": "17O", "quadrupole_coupling_size_MHz": 0.082, "highest_NQR_line_MHz": 0.023}, "S1": {"Vzz_1e21_V_per_m2": -2.35, "asymmetry": 0.35, "isotope": "33S", "quadrupole_coupling_size_MHz": 3.95, "highest_NQR_line_MHz": 2.01}, "S2": {"Vzz_1e21_V_per_m2": 25.4, "asymmetry": 0.02, "isotope": "33S", "quadrupole_coupling_size_MHz": 42.7, "highest_NQR_line_MHz": 21.3}, "S3": {"Vzz_1e21_V_per_m2": -3.42, "asymmetry": 0.18, "isotope": "33S", "quadrupole_coupling_size_MHz": 5.74, "highest_NQR_line_MHz": 2.89}, "S4": {"Vzz_1e21_V_per_m2": -3.27, "asymmetry": 0.66, "isotope": "33S", "quadrupole_coupling_size_MHz": 5.49, "highest_NQR_line_MHz": 2.94}, "S5": {"Vzz_1e21_V_per_m2": -2.56, "asymmetry": 0.6, "isotope": "33S", "quadrupole_coupling_size_MHz": 4.3, "highest_NQR_line_MHz": 2.27}, "S6": {"Vzz_1e21_V_per_m2": -2.52, "asymmetry": 0.47, "isotope": "33S", "quadrupole_coupling_size_MHz": 4.24, "highest_NQR_line_MHz": 2.2}, "S7": {"Vzz_1e21_V_per_m2": 2.51, "asymmetry": 0.88, "isotope": "33S", "quadrupole_coupling_size_MHz": 4.21, "highest_NQR_line_MHz": 2.36}, "S8": {"Vzz_1e21_V_per_m2": -2.46, "asymmetry": 0.43, "isotope": "33S", "quadrupole_coupling_size_MHz": 4.13, "highest_NQR_line_MHz": 2.13}, "S9": {"Vzz_1e21_V_per_m2": -2.63, "asymmetry": 0.39, "isotope": "33S", "quadrupole_coupling_size_MHz": 4.41, "highest_NQR_line_MHz": 2.26}, "S10": {"Vzz_1e21_V_per_m2": -2.55, "asymmetry": 0.05, "isotope": "33S", "quadrupole_coupling_size_MHz": 4.28, "highest_NQR_line_MHz": 2.14}, "S11": {"Vzz_1e21_V_per_m2": -2.36, "asymmetry": 0.32, "isotope": "33S", "quadrupole_coupling_size_MHz": 3.96, "highest_NQR_line_MHz": 2.01}, "S12": {"Vzz_1e21_V_per_m2": 2.37, "asymmetry": 0.84, "isotope": "33S", "quadrupole_coupling_size_MHz": 3.97, "highest_NQR_line_MHz": 2.21}, "S13": {"Vzz_1e21_V_per_m2": 2.29, "asymmetry": 0.9, "isotope": "33S", "quadrupole_coupling_size_MHz": 3.85, "highest_NQR_line_MHz": 2.17}, "S14": {"Vzz_1e21_V_per_m2": -2.82, "asymmetry": 0.56, "isotope": "33S", "quadrupole_coupling_size_MHz": 4.73, "highest_NQR_line_MHz": 2.49}, "S15": {"Vzz_1e21_V_per_m2": -2.91, "asymmetry": 0.32, "isotope": "33S", "quadrupole_coupling_size_MHz": 4.88, "highest_NQR_line_MHz": 2.48}, "S16": {"Vzz_1e21_V_per_m2": -2.3, "asymmetry": 0.13, "isotope": "33S", "quadrupole_coupling_size_MHz": 3.86, "highest_NQR_line_MHz": 1.94}, "S17": {"Vzz_1e21_V_per_m2": -2.85, "asymmetry": 0.44, "isotope": "33S", "quadrupole_coupling_size_MHz": 4.79, "highest_NQR_line_MHz": 2.47}, "S18": {"Vzz_1e21_V_per_m2": -3.27, "asymmetry": 0.96, "isotope": "33S", "quadrupole_coupling_size_MHz": 5.49, "highest_NQR_line_MHz": 3.14}, "S19": {"Vzz_1e21_V_per_m2": -2.51, "asymmetry": 0.37, "isotope": "33S", "quadrupole_coupling_size_MHz": 4.22, "highest_NQR_line_MHz": 2.16}, "S20": {"Vzz_1e21_V_per_m2": -2.87, "asymmetry": 0.32, "isotope": "33S", "quadrupole_coupling_size_MHz": 4.81, "highest_NQR_line_MHz": 2.45}, "S21": {"Vzz_1e21_V_per_m2": 26.1, "asymmetry": 0.02, "isotope": "33S", "quadrupole_coupling_size_MHz": 43.8, "highest_NQR_line_MHz": 21.9}, "S22": {"Vzz_1e21_V_per_m2": -2.38, "asymmetry": 0.14, "isotope": "33S", "quadrupole_coupling_size_MHz": 3.99, "highest_NQR_line_MHz": 2.0}}}, "ground_state": {"method": "r²SCAN", "program": "dft", "energy_above_hull_meV_per_atom": 0, "magnetic_order": "ferromagnetic", "kind_of_order_is_decided_in_this_method": false}, "notes_on_the_results": {"notes": ["By Löwdin's projections, V3's d orbitals hold 3.68 electrons, and dxy + dx²−y² − (dxz + dyz)/2 − dz² is +0.20, with z along the axis of Vzz; V4's d orbitals hold 3.68 electrons, and dxy + dx²−y² − (dxz + dyz)/2 − dz² is −0.18, with z along the axis of Vzz; V5's d orbitals hold 3.67 electrons, and dxy + dx²−y² − (dxz + dyz)/2 − dz² is +0.27, with z along the axis of Vzz. These counts move charge from anions to cations, so they compare only between sites with like neighbours, and to about 0.03 electron. A positive imbalance makes Vzz more positive, but uneven p orbitals, which aren't counted, often outweigh it.", "Where the asymmetry is near 1, Vzz's sign and axis say little.", "The remaining notes are on the crystal's structure and ground state.", "The crystal's relaxation began in space group R-3 with 39 atoms in the primitive cell, and didn't keep that symmetry.", "The magnetic order is undecided, since an order that lay near or below parallel spins in rougher runs has no final run on this structure.", "Without a U, the gap in r²SCAN of a compound with moments on an open d shell can be several times too narrow."]}, "run_times": {"this_property": ["r²SCAN single point with electric field gradients (156 atoms, 64 k-points, spin-polarised): 2.1 h on 32 vCPUs (Intel Xeon).", "r²SCAN single point (156 atoms, 64 k-points, spin-polarised): 90 min on 32 vCPUs (AMD EPYC).", "Together these used 114 vCPU-hours."]}}